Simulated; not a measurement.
{"formula": "SrCaMg2F8", "space_group": "I-4", "property": "Bader charges", "method": {"name": "r²SCAN, with Bader's analysis of the density", "program": "our DFT code", "known_error": "In our tests on over 100 crystals, our DFT code's and VASP's mean charges of an element differed by 0.01 e in the median, and by about 0.3 e at most, in perchlorates, where our DFT code's match a calculation with all the electrons."}, "notes": ["A Bader charge is not an oxidation state: in a salt it's usually smaller, and in an alloy it also counts how the atoms share the space.", "Our own script averages the atoms' charges, and gives any maximum of the density on a bond between two like atoms of a non-metal or metalloid to those atoms.", "The remaining notes are on the crystal's structure and ground state.", "The gap of a halide in r²SCAN is typically 25 to 35% too narrow, by our tests."], "structure": {"cell": {"a": 5.33, "c": 11.206}, "sites": [["Sr", "2a", 0, 0, 0], ["Ca", "2c", 0, 0.5, 0.25], ["Mg", "2b", 0, 0, 0.5], ["Mg", "2d", 0, 0.5, 0.75], ["F", "8g", 0.165, 0.252, 0.4089], ["F", "8g", 0.1827, 0.749, 0.8346]], "relaxed_in": "r²SCAN", "starting_structure": "a calculated one from the Alexandria database"}, "values": {"mean_charges_e": {"Sr": 1.72, "Ca": 1.71, "Mg": 1.79, "F": -0.88}, "mean_basin_volumes_Å3": {"Sr": 15.5, "Ca": 11.4, "Mg": 5.0, "F": 15.3}}, "ground_state": {"method": "r²SCAN", "program": "our DFT code", "energy_above_hull_meV_per_atom": 67, "magnetic_order": "none"}, "run_times": {"this_property": ["Our DFT code, r²SCAN single point with Bader charges (12 atoms, 245 k-points): 15 s on 4 vCPUs (AMD EPYC)."]}}